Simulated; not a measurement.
{"film": "amorphous InGaZnO₄", "defect": "one added H", "series": "Added H atoms in amorphous InGaZnO₄, from site to site", "method": "Plane-wave PAW DFT in our DFT code, at the one k-point (¼, ¼, ¼) and at the film's own fixed lattice. r²SCAN found the structures, with the middle of a smooth cutoff at 330 eV in the searches and then at 540 eV. HSE06, DD-PBE0 and HISS are single points at those structures, at 510 eV. DD-PBE0 has 1/ε∞ = 0.276 of exact exchange, by the film's calculated ε∞, and HISS is a double range-separated hybrid. An even number of electrons was relaxed without spin, and then tested for a lower magnetic state in r²SCAN, but in the hybrids only at saddles with a narrow gap. \"HSE06, relaxed\" is no single point, but has each structure converged again in HSE06. At each charge DFT relaxed starting structures about the site, and for a full shell that stayed there a learned potential proposed more. The lowest form at the site was taken, which needn't be the lowest in the cell. Where hops were searched, it then settled, step by step, into any lower minimum that it reaches with its electrons kept, either over less than 0.2 eV or, if that minimum is no hop away, by a way no higher than its lowest hop. Values are for the settled form unless they say otherwise. H was searched throughout one sphere, of radius 3.5 Å about an O, so its forms lie at different places. At +1 it's a hydroxyl. At −1 it was searched as H⁻ on metal, and separately as a hydroxyl beside two electrons that metals trap within 4.2 Å of the H, and a level takes the lower of those in each method unless it says otherwise. That second search mostly began by drawing two metals together as the O between them made way. It had no learned potential, hops or settling, so how fast its form arises is unknown, and charge 0 wasn't started from it. A hop moves an O or H by over 1.5 Å to another site, or changes what an H is bonded to. It keeps any trapped electrons at every minimum and saddle on its way, and in r²SCAN has a barrier back of at least 0.15 eV. Its barrier is r²SCAN's highest saddle over the start, with no zero-point energy or correction for images. Where it has several, those within 0.1 eV of that one were tested too, and some lower ones, as where its prefactor is large. Its rate adds the waiting time over any of them that lengthens the wait by a quarter or more in some method. An untested one may still be the slowest. A rate is along that one way, and counts no time in any minimum but the start. A hop's end may fall further. A single hop may be undone, so these aren't the activation energies of diffusion. Climbing-image nudged elastic bands (NEBs) ran towards the likeliest neighbouring minima. A saddle was sought at each hump, and any that converged was relaxed down both sides, until saddles, or NEBs with no hump, joined the two ends, or a few rounds had run. The lowest hops found are given, with each sort of end in turn. Rates are from harmonic transition-state theory with quantum modes and no thermal expansion, times Skodje and Truhlar's tunnelling factor for a parabolic barrier. A prefactor is one saddle's rate divided by exp(−barrier/kT), so it includes the zero-point energy, which the barrier leaves out. Every method's rate has r²SCAN's prefactor, in which any other mode within 15 cm⁻¹ of zero counts as 15. The modes are the whole cell's, at the lower cutoff. Structures and charges are r²SCAN's. In, Ga and Zn count as bonded to O within 2.65, 2.35 and 2.5 Å, and to H within 2.45, 2.2 and 2.25. A bond to O is broken or made if it passes that by 0.15 Å on both sides. Coordinates are in Å from the O, the vacant site, the H or the middle of two H.", "film's_making": "The film is modelled by 8 cubic, periodic and stoichiometric cells of 168 atoms, with no surface and no hydrogen of their own. A learned potential cooled each from a melt, at 10 K/ps from 1,900 to 700 K, at no pressure. r²SCAN relaxed the cells to zero pressure, though a cube keeps a shear stress of about 1 GPa, and aged them: it put a vacancy (neutral, and +2) or a proton at each O, or a hydride beside each metal atom, relaxed, undid that and relaxed again, and kept any form that was over 0.04 eV lower with no O–O or metal–metal bond. A wider search can still find lower ones. A sputtered or ALD film isn't made so, and its structure may differ.", "known_errors": "At 34 sites r²SCAN's search was repeated with twice the effort and another seed. Of their 50 lowest barriers, 37 stayed within 0.05 eV. The rest moved by a median of 24%, and three several-fold, mostly as the defect began in another form. At the full cutoff and with opposite finite differences, 12 hops' r²SCAN prefactors moved by 0.08 of a decade (root mean square; 20%), but the harmonic approximation itself wasn't tested. Converged again in cells eight times as large, in r²SCAN at the lower cutoff, 61 barriers moved by 0.10 eV (root mean square; 12% of their mean), and most where the defect rearranges the film widely. Nine more had saddles whose filled level lay over r²SCAN's conduction edge or within 0.3 eV of it, and at least four of those ionised. Even with their electrons kept at the defect, the nine fell by 25% on average (17% in HSE06 at those structures), and two by over 75%. At the same structures, 31 r²SCAN barriers differed in VASP by 0.05 eV (root mean square; 6%). Against the RPA at the same structures, 36 barriers of defects with H were on average 12% lower in r²SCAN, and 7 to 8% in HSE06 and DD-PBE0, while HISS's scattered by 12%. For 24 of bare vacancies, the root mean square difference was 5% in HSE06 and DD-PBE0, 10% in r²SCAN and 14% in HISS. ", "lab_check": "We found no measurement of single hops in a film, or of H⁻'s, so only H⁺'s long-range diffusion was tested. For H⁺ in crystalline In₂O₃, HSE06's diffusivity at 450 °C was 6 times the measured one, within our bar of 30 times, but its activation energy was 44% (0.21 eV) too high, which misses our bar of 25%. In amorphous InGaZnO₄, HSE06's diffusivity (a geometric mean of eight cells) was off from four measured ones by a factor of 12 (from the logarithms' root mean square), within the bar of 30, being about 12 times too low at 100 °C and 19 times too high at 400. Its activation energy was 54% (0.44 eV) over the slope through those four, which misses the bar of 25%, and the other methods' were 46 to 68% over. The search was widened after the first comparison, in which HSE06 had a factor of 14 and 61%. The four are from one study, by way of a later paper's figure, of films rich in H whose ratio we took to be 1:1:1, and don't lie on one line: deuterium's slope up to 200 °C is 0.89 eV, and H's from 300 °C is 1.29. In crystalline ZnO, where we set no bar as measured slopes disagree, HSE06's diffusivity at 300 °C was about 85 times two measured ones, which traps may lower. Models of films' anneals and transistors' drift that were built on like calculations have missed their tests against measurements.", "cell": {"atoms": "In24 Ga24 Zn24 O96", "side_Å": 12.92, "film's_density_g/cm³": 5.84}, "site": "cell 3, site 113, an O that was chosen at random, apart from its cell's others", "charges": [{"charge": "+1", "start": {"hydrogen_is": "a hydroxyl", "hydrogen": [{"nearest_O_Å": 0.992, "next_O_Å": 1.67, "between_those_O_Å": 2.63, "nearest_O's_metals": "Ga at 1.88 Å (4 O), In at 2.23 Å (6 O)", "Bader_charge_e": 0.63}]}, "search": "15 relaxations at neighbouring places, 33 NEBs and 32 saddles", "hops": [{"hop": "the proton moves to another O", "saddles_on_the_way": 5, "at_the_highest": "a rearrangement on the way", "H_moves_Å": [0.87], "film's_change": {"furthest_move": "O by 1.38 Å", "move_over_0.5_Å": "9 O, 3 Zn and 1 In", "bonds_broken": "1 In–O, 1 Ga–O and 6 Zn–O", "bonds_made": "2 In–O, 3 Ga–O and 6 Zn–O"}, "saddle": {"its_unstable_mode_moves_most": "Zn", "hydrogen": [{"nearest_O_Å": 0.978, "next_O_Å": 2.06, "between_those_O_Å": 3.02, "nearest_O's_metals": "Ga at 1.87 Å (4 O), In at 2.29 Å (5 O)", "Bader_charge_e": 0.59}], "moving_O's_metals": "Ga at 1.80 Å (4 O), In at 2.14 Å (5 O)", "atoms_within_3.5_Å_of_the_moving_O_xyz": "O 0.00 0.00 0.00; Ga -1.33 -0.14 1.20; H 0.03 -1.89 -0.82; In 2.12 -0.24 -0.04; Zn 0.59 2.50 0.36; O 2.07 -0.51 2.01; O -0.56 0.09 2.95; O 0.25 -2.74 -1.24; O 0.49 1.72 -2.45; O 2.43 1.83 0.04; O -1.47 -2.00 1.81; O -1.06 2.95 -0.53; In 0.54 -1.72 2.62; O 2.35 -0.18 -2.34; O -2.44 -2.06 -1.05; Ga 0.83 0.15 -3.32; O -3.06 0.27 1.53", "imaginary_wavenumber_cm⁻¹": 104}, "end": {"hydrogen_is": "a hydroxyl", "hydrogen": [{"nearest_O_Å": 1.015, "next_O_Å": 1.63, "between_those_O_Å": 2.63, "nearest_O's_metals": "Ga at 1.88 Å (4 O), In at 2.34 Å (6 O)", "Bader_charge_e": 0.63}]}, "end_over_the_start_eV": {"r²SCAN": 0.24, "HSE06": 0.37, "DD-PBE0": 0.39, "HISS": 0.54, "HSE06, relaxed": 0.38}, "barrier_eV": {"r²SCAN": 0.48, "HSE06": 0.53, "DD-PBE0": 0.54, "HISS": 0.61, "HSE06, relaxed": 0.54}, "barrier's_range_across_methods": {"eV": 0.13, "percent_of_their_mean": 24}, "zero-point_change_eV": -0.04, "other_saddles_that_slow_it": [{"over_r²SCAN's_highest_eV": {"r²SCAN": -0.07, "HSE06": -0.05, "DD-PBE0": -0.04, "HISS": 0.03}, "imaginary_wavenumber_cm⁻¹": 61, "zero-point_change_eV": -0.07, "prefactor_THz": {"100 °C": 72.0, "250 °C": 55.0, "400 °C": 49.0}}, {"over_r²SCAN's_highest_eV": {"r²SCAN": -0.08, "HSE06": -0.09, "DD-PBE0": -0.09, "HISS": -0.12}, "imaginary_wavenumber_cm⁻¹": 94, "zero-point_change_eV": -0.03, "prefactor_THz": {"100 °C": 20.0, "250 °C": 20.0, "400 °C": 21.0}}], "rates": {"100 °C": {"prefactor_THz": 24.0, "log10_of_the_rate_per_second": {"r²SCAN": 6.9, "HSE06": 6.1, "DD-PBE0": 6.0, "HISS": 5.0, "HSE06, relaxed": 6.1}, "range_in_decades": 1.9, "H's_rate_over_D's": 0.9}, "250 °C": {"prefactor_THz": 23.0, "log10_of_the_rate_per_second": {"r²SCAN": 8.6, "HSE06": 8.1, "DD-PBE0": 8.0, "HISS": 7.3, "HSE06, relaxed": 8.1}, "range_in_decades": 1.4, "H's_rate_over_D's": 0.9}, "400 °C": {"prefactor_THz": 22.0, "log10_of_the_rate_per_second": {"r²SCAN": 9.6, "HSE06": 9.2, "DD-PBE0": 9.1, "HISS": 8.6, "HSE06, relaxed": 9.2}, "range_in_decades": 1.1, "H's_rate_over_D's": 1.0}}, "notes": ["Its rates, and H's over D's (in r²SCAN), count the other saddles given too, while the barrier and the prefactor beside them are those of r²SCAN's highest alone. A height over it is from single points at both saddles, as the search left them, with spin tested only at a narrow gap. Relaxed HSE06 takes HSE06's."]}, {"hop": "the proton moves to another O", "saddles_on_the_way": 1, "H_moves_Å": [1.83], "film's_change": {"furthest_move": "In by 1.10 Å", "move_over_0.5_Å": "1 In and 2 O", "bonds_broken": "1 In–O", "bonds_made": "2 In–O"}, "saddle": {"its_unstable_mode_moves_most": "H", "hydrogen": [{"nearest_O_Å": 0.988, "next_O_Å": 1.94, "between_those_O_Å": 2.62, "nearest_O's_metals": "Ga at 1.91 Å (4 O), In at 2.09 Å (5 O)", "Bader_charge_e": 0.62}], "atoms_within_3.5_Å_of_the_moving_H_xyz": "H 0.00 0.00 0.00; O -0.86 -0.49 -0.09; O 1.73 -0.89 0.07; Ga -0.73 -1.59 1.46; O 1.03 1.75 1.08; In -0.23 -1.64 -1.71; Ga -0.05 1.32 2.42; O -0.10 -0.57 2.85; O 1.17 -0.02 -2.73; In 2.97 0.83 0.72; O 0.23 -3.08 1.02; Ga 2.16 -2.48 0.84", "imaginary_wavenumber_cm⁻¹": 117}, "end": {"hydrogen_is": "a hydroxyl", "hydrogen": [{"nearest_O_Å": 0.979, "next_O_Å": 2.2, "between_those_O_Å": 3.13, "nearest_O's_metals": "Ga at 1.90 Å (4 O), In at 2.14 Å (5 O)", "Bader_charge_e": 0.59}]}, "end_over_the_start_eV": {"r²SCAN": 0.56, "HSE06": 0.61, "DD-PBE0": 0.62, "HISS": 0.64}, "barrier_eV": {"r²SCAN": 0.79, "HSE06": 0.89, "DD-PBE0": 0.9, "HISS": 1.0, "HSE06, relaxed": 0.88}, "barrier's_range_across_methods": {"eV": 0.2, "percent_of_their_mean": 23}, "zero-point_change_eV": -0.04, "rates": {"100 °C": {"prefactor_THz": 24.0, "log10_of_the_rate_per_second": {"r²SCAN": 2.7, "HSE06": 1.4, "DD-PBE0": 1.2, "HISS": -0.1, "HSE06, relaxed": 1.4}, "range_in_decades": 2.7, "H's_rate_over_D's": 1.0}, "250 °C": {"prefactor_THz": 21.0, "log10_of_the_rate_per_second": {"r²SCAN": 5.7, "HSE06": 4.8, "DD-PBE0": 4.6, "HISS": 3.7, "HSE06, relaxed": 4.8}, "range_in_decades": 1.9, "H's_rate_over_D's": 1.0}, "400 °C": {"prefactor_THz": 21.0, "log10_of_the_rate_per_second": {"r²SCAN": 7.4, "HSE06": 6.7, "DD-PBE0": 6.5, "HISS": 5.9, "HSE06, relaxed": 6.7}, "range_in_decades": 1.5, "H's_rate_over_D's": 1.0}}, "notes": ["At the end, relaxing in HSE06 led to another structure, with a move of 0.8 Å, so that has no value."]}, {"hop": "the proton moves to another O", "saddles_on_the_way": 3, "H_moves_Å": [2.73], "film's_change": {"furthest_move": "O by 1.33 Å", "move_over_0.5_Å": "7 O and 3 Zn", "bonds_broken": "1 In–O, 1 Ga–O and 6 Zn–O", "bonds_made": "2 In–O, 2 Ga–O and 5 Zn–O"}, "saddle": {"its_unstable_mode_moves_most": "H", "hydrogen": [{"nearest_O_Å": 1.119, "next_O_Å": 1.38, "between_those_O_Å": 2.45, "nearest_O's_metals": "Ga at 1.92 Å (4 O), Zn at 2.02 Å (4 O), In at 2.15 Å (5 O)", "Bader_charge_e": 0.62}], "atoms_within_3.5_Å_of_the_moving_H_xyz": "H 0.00 0.00 0.00; O -0.23 -0.28 -1.06; O -0.19 0.63 1.21; In -2.01 0.75 -0.46; Zn 1.12 0.94 -1.93; Ga 0.84 -0.45 2.34; Ga -0.16 -2.19 -1.33; O 2.45 0.70 -0.62; O -0.95 -2.62 0.29; O 0.02 2.50 -1.42; O 1.76 -1.82 1.57; Ga -1.74 0.65 2.60; O 1.64 -2.23 -1.68; In 3.09 -1.20 -0.18; O -0.85 -0.88 3.15; O -2.89 1.19 1.29; O -3.12 -1.12 -1.00", "imaginary_wavenumber_cm⁻¹": 517}, "end": {"hydrogen_is": "a hydroxyl", "hydrogen": [{"nearest_O_Å": 0.979, "next_O_Å": 2.19, "between_those_O_Å": 2.83, "nearest_O's_metals": "Ga at 1.98 Å (4 O), Zn at 2.09 Å (4 O), In at 2.19 Å (5 O)", "Bader_charge_e": 0.59}]}, "end_over_the_start_eV": {"r²SCAN": 1.4, "HSE06": 1.56, "DD-PBE0": 1.57, "HISS": 1.67, "HSE06, relaxed": 1.57}, "barrier_eV": {"r²SCAN": 1.56, "HSE06": 1.71, "DD-PBE0": 1.73, "HISS": 1.88, "HSE06, relaxed": 1.72}, "barrier's_range_across_methods": {"eV": 0.32, "percent_of_their_mean": 19}, "zero-point_change_eV": -0.12, "rates": {"100 °C": {"prefactor_THz": 240.0, "log10_of_the_rate_per_second": {"r²SCAN": -6.7, "HSE06": -8.7, "DD-PBE0": -9.0, "HISS": -11.0, "HSE06, relaxed": -8.8}, "range_in_decades": 4.4, "H's_rate_over_D's": 2.8}, "250 °C": {"prefactor_THz": 93.0, "log10_of_the_rate_per_second": {"r²SCAN": -1.0, "HSE06": -2.5, "DD-PBE0": -2.7, "HISS": -4.2, "HSE06, relaxed": -2.6}, "range_in_decades": 3.1, "H's_rate_over_D's": 2.1}, "400 °C": {"prefactor_THz": 57.0, "log10_of_the_rate_per_second": {"r²SCAN": 2.1, "HSE06": 1.0, "DD-PBE0": 0.8, "HISS": -0.3, "HSE06, relaxed": 0.9}, "range_in_decades": 2.4, "H's_rate_over_D's": 1.8}}}]}, {"charge": "−1", "start": {"hydrogen_is": "H on metal", "hydrogen": [{"nearest_O_Å": 2.61, "its_metals": "In at 1.81 Å (4 O), In at 2.02 Å (5 O)", "Bader_charge_e": -0.44}]}, "search": "22 relaxations at neighbouring places, 16 NEBs and 28 saddles", "ionising": "It can give electrons to the conduction band, as it becomes a hydroxyl. In r²SCAN the lowest such way found has its top 1.38 eV over the start. That is only an upper bound, and has no rate, since the band lies well over its true edge at this k-point.", "hops": [{"hop": "H moves among the metals", "saddles_on_the_way": 2, "H_moves_Å": [4.66], "film's_change": {"furthest_move": "In by 2.10 Å", "move_over_0.5_Å": "2 In, 3 Zn, 1 Ga and 1 O", "bonds_broken": "2 In–O, 2 Ga–O and 4 Zn–O", "bonds_made": "3 In–O, 2 Ga–O and 3 Zn–O"}, "saddle": {"its_unstable_mode_moves_most": "H", "hydrogen": [{"nearest_O_Å": 2.477, "its_metals": "In at 1.76 Å (4 O)", "Bader_charge_e": -0.38}], "atoms_within_3.5_Å_of_the_moving_H_xyz": "H 0.00 0.00 0.00; In -0.50 -0.50 1.62; O -1.22 -0.96 -1.93; Ga -0.44 -2.27 -0.97; O 0.55 2.35 -0.86; O -0.33 -2.48 0.92; In -1.42 2.28 -0.18; O -1.23 1.56 1.82; O 1.32 -2.30 -1.44; O 1.14 -0.29 2.96; O -3.14 1.01 -0.68; Ga -2.89 -0.41 -1.83; In 2.94 -1.78 -0.27; Ga 2.04 2.80 0.07; O 1.05 0.50 -3.29", "imaginary_wavenumber_cm⁻¹": 118}, "end": {"hydrogen_is": "H on metal", "hydrogen": [{"nearest_O_Å": 2.341, "its_metals": "In at 1.71 Å (4 O)", "Bader_charge_e": -0.29}]}, "end_over_the_start_eV": {"r²SCAN": 0.53, "HSE06": 0.63, "DD-PBE0": 0.65, "HISS": 0.77, "HSE06, relaxed": 0.64}, "barrier_eV": {"r²SCAN": 1.02, "HSE06": 1.13, "DD-PBE0": 1.16, "HISS": 1.29, "HSE06, relaxed": 1.15}, "barrier's_range_across_methods": {"eV": 0.27, "percent_of_their_mean": 23}, "zero-point_change_eV": -0.04, "rates": {"100 °C": {"prefactor_THz": 5.5, "log10_of_the_rate_per_second": {"r²SCAN": -1.1, "HSE06": -2.6, "DD-PBE0": -2.9, "HISS": -4.7, "HSE06, relaxed": -2.8}, "range_in_decades": 3.6, "H's_rate_over_D's": 1.2}, "250 °C": {"prefactor_THz": 4.6, "log10_of_the_rate_per_second": {"r²SCAN": 2.8, "HSE06": 1.7, "DD-PBE0": 1.5, "HISS": 0.2, "HSE06, relaxed": 1.6}, "range_in_decades": 2.6, "H's_rate_over_D's": 1.1}, "400 °C": {"prefactor_THz": 4.3, "log10_of_the_rate_per_second": {"r²SCAN": 5.0, "HSE06": 4.1, "DD-PBE0": 4.0, "HISS": 3.0, "HSE06, relaxed": 4.0}, "range_in_decades": 2.0, "H's_rate_over_D's": 1.1}}}, {"hop": "H moves among the metals", "saddles_on_the_way": 4, "H_moves_Å": [3.41], "film's_change": {"furthest_move": "In by 1.92 Å", "move_over_0.5_Å": "2 In, 5 Zn, 1 Ga and 10 O", "bonds_broken": "5 In–O, 2 Ga–O and 6 Zn–O", "bonds_made": "5 In–O, 2 Ga–O and 6 Zn–O"}, "saddle": {"its_unstable_mode_moves_most": "H", "hydrogen": [{"nearest_O_Å": 2.106, "its_metals": "In at 1.79 Å (4 O), Zn at 1.89 Å (4 O), In at 1.97 Å (5 O)", "Bader_charge_e": -0.42}], "atoms_within_3.5_Å_of_the_moving_H_xyz": "H 0.00 0.00 0.00; In -0.66 0.71 -1.50; Zn 1.26 0.98 1.01; In -0.59 -1.77 0.63; O 0.40 -0.56 1.99; O -0.08 2.23 -0.08; O -0.25 -1.59 -1.59; O 2.89 1.06 -0.18; O 0.79 1.13 -2.90; O -2.49 -2.05 -0.28; Ga -1.53 2.81 0.98", "imaginary_wavenumber_cm⁻¹": 453}, "end": {"hydrogen_is": "H on metal", "hydrogen": [{"nearest_O_Å": 2.321, "its_metals": "Zn at 1.74 Å (4 O), In at 1.97 Å (4 O)", "Bader_charge_e": -0.44}]}, "end_over_the_start_eV": {"r²SCAN": 0.74, "HSE06": 0.81, "DD-PBE0": 0.81, "HISS": 0.87, "HSE06, relaxed": 0.82}, "barrier_eV": {"r²SCAN": 1.14, "HSE06": 1.19, "DD-PBE0": 1.2, "HISS": 1.27, "HSE06, relaxed": 1.2}, "barrier's_range_across_methods": {"eV": 0.14, "percent_of_their_mean": 11}, "zero-point_change_eV": 0.01, "rates": {"100 °C": {"prefactor_THz": 0.22, "log10_of_the_rate_per_second": {"r²SCAN": -4.0, "HSE06": -4.7, "DD-PBE0": -4.8, "HISS": -5.8, "HSE06, relaxed": -4.9}, "range_in_decades": 1.8, "H's_rate_over_D's": 1.3}, "250 °C": {"prefactor_THz": 0.24, "log10_of_the_rate_per_second": {"r²SCAN": 0.4, "HSE06": -0.1, "DD-PBE0": -0.2, "HISS": -0.9, "HSE06, relaxed": -0.2}, "range_in_decades": 1.3, "H's_rate_over_D's": 1.3}, "400 °C": {"prefactor_THz": 0.25, "log10_of_the_rate_per_second": {"r²SCAN": 2.9, "HSE06": 2.5, "DD-PBE0": 2.4, "HISS": 1.9, "HSE06, relaxed": 2.4}, "range_in_decades": 1.0, "H's_rate_over_D's": 1.3}}}]}], "note_on_the_runs": "A run of rough relaxations has up to four, with the time of all and the steps of the longest.", "run_times": ["rough r²SCAN relaxations of a search, in our DFT code, 9 runs (169 atoms): 168 to 497 s each on 8 vCPUs (AMD EPYC).", "rough r²SCAN bands, with their saddles and descents, in our DFT code, 49 runs (169 atoms): 233 to 3,777 s each on 8 vCPUs (AMD EPYC, Intel Xeon).", "r²SCAN saddle search and single point, in our DFT code, 6 runs (169 atoms): 238 to 837 s each on 8 vCPUs (AMD EPYC, Intel Xeon).", "single points in HSE06, DD-PBE0, HISS, with the search for lower states, in our DFT code, 5 runs (169 atoms): 41 to 50 s each on one H100.", "HSE06 saddle search and single point, in our DFT code, 3 runs (169 atoms): 28 to 36 s each on one H100.", "r²SCAN relaxation and single point, in our DFT code, 5 runs (169 atoms): 193 to 480 s each on 8 vCPUs (AMD EPYC, Intel Xeon).", "HSE06 relaxation and single point, in our DFT code, 2 runs (169 atoms): 35 to 47 s each on one H100.", "the whole cell's rough r²SCAN force constants, by finite differences, in our DFT code, 6 runs (169 atoms): 192 to 224 s each on one H100.", "single points in HSE06, DD-PBE0, HISS, with the search for lower states, in our DFT code, 5 runs (169 atoms): 38 to 49 s each on one H200.", "HSE06 relaxation and single point, in our DFT code, 3 runs (169 atoms): 21 to 26 s each on one H200.", "rough r²SCAN relaxations of a search, in our DFT code (169 atoms): 181 s on 4 vCPUs (Intel Xeon).", "HSE06 saddle search and single point, in our DFT code, 2 runs (169 atoms): 27 to 30 s each on one H200.", "the whole cell's rough r²SCAN force constants, by finite differences, in our DFT code, 3 runs (169 atoms): 177 to 201 s each on one H200.", "single points in r²SCAN, HSE06, DD-PBE0, HISS, with the search for lower states, in our DFT code, 3 runs (169 atoms): 45 to 79 s each on one H100."]}